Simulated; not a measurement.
{"formula": "CaGaB3O7", "space_group": "Cmme", "property": "band gap under pressure", "method": {"name": "r²SCAN, from cells of slightly less and more volume with the shape and atoms relaxed, at 0 K", "program": "dft", "known_error": "In our tests of r²SCAN on nine mostly stiff crystals without moments, the gap's dE/d ln V was on average 1.0 eV from the measured one and its dE/dP 7 meV per GPa, though a soft crystal's error per GPa can be many times that."}, "notes": ["The remaining notes are on the crystal's structure and ground state.", "The gap in r²SCAN is typically 20 to 30% too narrow, by our tests."], "structure": {"cell": {"a": 7.968, "b": 11.806, "c": 4.464}, "sites": [["Ca", "4e", 0.25, 0.25, 0], ["Ga", "4c", 0, 0, 0], ["B", "4b", 0.25, 0, 0.5], ["B", "8m", 0, 0.1379, 0.4599], ["O", "4g", 0, 0.25, 0.3296], ["O", "8m", 0, 0.1356, 0.7735], ["O", "16o", 0.1478, 0.0748, 0.3085]], "relaxed_in": "r²SCAN", "starting_structure": "a guess, made by putting other elements into another crystal's structure, and relaxing or resizing it with learned potentials"}, "values": {"gap_slope_with_pressure_meV_per_GPa": 24.7, "gap_slope_with_log_volume_eV": -4.7, "least_direct_gap_slope_with_log_volume_eV": -4.52, "hydrostatic_bulk_modulus_GPa": 190}, "ground_state": {"method": "r²SCAN", "program": "dft", "energy_above_hull_meV_per_atom": 4, "band_gap_eV": 5.45, "magnetic_order": "none"}, "notes_on_the_results": {"notes": ["With 2% less and more volume (steps of 0.02 in ln V), and the shape and atoms relaxed, the pressure changes by +3.96 and −3.66 GPa, which is a bulk modulus of 190 GPa. Each 1% of volume changes a by 0.41%, b by 0.24% and c by 0.34%.", "The r²SCAN gap changes by +91 meV when squeezed and by −97 meV when stretched, so dE/d ln V is −4.70 eV and dE/dP is 24.7 meV per GPa.", "The least direct gap changes by +88 meV when squeezed and by −93 meV when stretched, so its dE/d ln V is −4.52 eV and its dE/dP is 23.7 meV per GPa."]}, "run_times": {"this_property": ["r²SCAN relaxation in a fixed cell, 6 runs (24 atoms, 224 k-points): from 13 s (2 steps) to 21 s (5 steps) on 16 vCPUs (AMD EPYC), summing to 97 s.", "r²SCAN single point with band energies (24 atoms, 54 k-points, bands at 35 k-points): 16 s on 4 vCPUs (AMD EPYC).", "r²SCAN single point with band energies, 2 runs (24 atoms, 54 k-points, bands at 35 k-points): 7 to 8 s each on 16 vCPUs (AMD EPYC).", "Together these used 31 vCPU-minutes."]}}